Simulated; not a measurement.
{"formula": "Ti8Al3", "space_group": "C2/m", "property": "plasma frequency and Fermi velocity", "method": {"name": "r²SCAN", "program": "The DFT code and BoltzTraP2 26.3.1", "known_error": "In our tests on 28 metals, its plasma frequencies missed the measured ones by 13% in the median and were mostly too high, most of all in the magnets Fe and FeSn, at 1.7 and 2.6 times the measured."}, "notes": ["BoltzTraP2 interpolated the bands from 2576 irreducible k-points. The sums over the Fermi surface are at 300 K, without spin–orbit coupling, averaged over magnetic domains. The plasma frequency is Drude's, unscreened. All electrons are taken to have one mean free path λ, which isn't calculated. Correlations that make electrons heavier are left out.", "These are the figures of the magnetic order that is given, and can change much with that order."], "caution": "The crystal's structure or ground state is in some doubt; see the notes after the results.", "structure": {"cell": {"a": 9.422, "b": 3.902, "c": 10.308, "beta": 103.64}, "sites": [["Ti", "4i", 0.1871, 0, 0.2712], ["Ti", "4i", 0.272, 0, 0.9107], ["Ti", "4i", 0.3617, 0, 0.5466], ["Ti", "4i", 0.457, 0, 0.1834], ["Al", "2a", 0, 0, 0], ["Al", "4i", 0.0903, 0, 0.6348]], "relaxed_in": "r²SCAN", "starting_structure": "a calculated one from the Alexandria database"}, "values": {"plasma_frequency_eV": 1.74, "rms_fermi_velocity_1e5_m_per_s": 1.71, "resistivity_times_mean_free_path_1e-16_ohm_m2": 30.3, "lowest_plasma_frequency_eV": 1.14, "highest_plasma_frequency_eV": 2.21, "resistivity_times_mean_free_path_along_best_axis_1e-16_ohm_m2": 19.9, "resistivity_times_mean_free_path_along_worst_axis_1e-16_ohm_m2": 58.6}, "ground_state": {"method": "r²SCAN", "program": "dft", "energy_above_hull_meV_per_atom": 34, "magnetic_order": "antiferromagnetic"}, "notes_on_the_results": {"notes": ["The plasma frequency is 2.21 eV along b, 1.71 at 2° from c and 1.14 at 2° from the normal to the bc plane, with a root mean square of 1.74. On their own k-mesh, these sums have 0.67 states per eV and atom at the Fermi level.", "The resistivity times λ is 19.9 × 10⁻¹⁶ Ω m² along b, 31.6 along c and 58.6 normal to the bc plane, with a harmonic mean of 30.3.", "The remaining notes are on the crystal's structure and ground state.", "DFT often gives a metal weak moments that the real one lacks, so this one's may not be real.", "In its magnetic order, a distortion strains the crystal by up to 0.3% and shifts atoms by up to 0.01 Å, which is averaged out in the structure that is given."]}, "run_times": {"this_property": ["r²SCAN single point with band energies, 13 runs (22 atoms, 288 k-points, spin-polarised): from 97 s (bands at 110 k-points) to 2.7 min (bands at 320 k-points) on 16 vCPUs (AMD EPYC), summing to 28 min.", "BoltzTraP2, band interpolation and Boltzmann transport, 4 runs (22 atoms, 26 bands): from 5 s (110 irreducible k-points) to 40 s (2,576 irreducible k-points) on 4 vCPUs (AMD EPYC), summing to 58 s.", "Together these used 7.6 vCPU-hours."]}}